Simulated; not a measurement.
{"formula": "Sc3RuRh2Ge3", "space_group": "Amm2", "property": "electron–phonon coupling and superconductivity", "method": {"name": "An attempt at harmonic phonons and their coupling to the electrons by linear response in r²SCAN, without spin–orbit coupling", "program": "dft", "known_error": "In our tests, several metals that have been made had an imaginary phonon in PBEsol, and of the 48 that didn't, three had one in r²SCAN."}, "structure": {"cell": {"a": 3.73, "b": 11.643, "c": 6.771}, "sites": [["Sc", "2a", 0, 0, 0], ["Sc", "4d", 0, 0.2057, 0.3757], ["Ru", "2b", 0.5, 0, 0.341], ["Rh", "4e", 0.5, 0.123, 0.7075], ["Ge", "2a", 0, 0, 0.5847], ["Ge", "4e", 0.5, 0.1667, 0.084]], "relaxed_in": "r²SCAN", "starting_structure": "a calculated one from the Open Quantum Materials Database"}, "values": {"electron_phonon_coupling_lambda": null, "superconducting_temperature_K": null}, "ground_state": {"method": "r²SCAN", "program": "dft", "energy_above_hull_meV_per_atom": 3, "magnetic_order": "none"}, "notes_on_the_results": {"notes": ["No value is given. In r²SCAN it has an imaginary harmonic phonon, of 10.6i meV at q = (0.5, 0.5, 0.5) in the reciprocal axes of the cell that is given. The crystal may distort, or be held by its atoms' own motion, or the functional may be wrong. In that phonon, Ru has 40% of the atoms' mean square displacement, Ge 34% and Sc 17%. That displacement is 49% along a and 44% along c. Of the mean square motion between Ru and its nearest neighbours (Ge), 1% is along the bonds and the rest across them. There were 2 runs, in which the phonons' mesh, the k-points and the Fermi surface's mesh stood for supercells of the following widths. At 11, 34 and 90 Å, some phonons came out imaginary between the calculated wavevectors. At 13, 39 and 105 Å, a calculated phonon was imaginary, at 10.6i meV."]}, "run_times": {"this_property": ["r²SCAN single point, 2 runs (9 atoms): 18 s (72 k-points) and 74 s (600 k-points) on 4 vCPUs (Intel Xeon).", "r²SCAN relaxation, 2 runs (9 atoms, 4 steps): 12 s (240 k-points) and 26 s (600 k-points) on 16 vCPUs (Intel Xeon).", "r²SCAN DFPT electron–phonon coupling with its ground state, Boltzmann resistivity and Eliashberg equations, completed despite an imaginary phonon (9 atoms, 243 k-points, 9-point q-mesh, 4,608-point fine k- and q-mesh): 37 min on 60 vCPUs (Intel Xeon).", "r²SCAN DFPT electron–phonon coupling with its ground state, Boltzmann resistivity and Eliashberg equations, stopped early after an imaginary phonon (9 atoms, 324 k-points, 12-point q-mesh): 4.9 min on 60 vCPUs (Intel Xeon).", "Together these used 42 vCPU-hours."]}}